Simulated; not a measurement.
{"formula": "Sc2Zn3Sn3", "space_group": "Pmmm", "property": "optical response and colour of a metal", "method": {"name": "r²SCAN", "program": "dft", "known_error": "In our tests on 21 metals, its reflectance near 633 nm missed the measured one by 4 percentage points in the median, but by 19 to 28 in copper, TiN and AuAl₂, and in an earlier test by 38 in VN."}, "notes": ["The spectrum is that of independent particles, without local fields or spin–orbit coupling. The free electrons' damping isn't calculated, but taken as 0.1 eV. The transitions between bands are smeared by 0.1 eV, and their lifetimes, which would smooth peaks and dips, are left out.", "A reflectance is a flat surface's at normal incidence, and the colour is that of its mirror reflection in daylight. They and ε are means over polarisations. The film is free-standing and has that mean ε, and the sunlight is AM1.5G. The sphere is far smaller than the wavelength, and a value for a range is a mean over photon energy.", "The lowest plasmon is taken as the first energy at which ε₁ rises through zero with an ε₂ under 2, or under 5 if that zero is sharp. The strongest peak of energy loss can lie far higher. Over 8 eV ε₁ often grazes zero, so the plasmon can be many eV wide, and another zero could have counted. Its energy hasn't been tested against measurement.", "The remaining notes are on the crystal's structure and ground state.", "r²SCAN puts grey tin, the reference for Sn, about 0.1 eV per atom too far below white tin, the metal (against the real difference in Mehl et al., arXiv:2010.07168). So a metal's formation energy can be about 0.1 eV too high for each Sn atom, as our fit to measured intermetallics also finds, with a wide scatter. That changes its energy above the hull only where elemental Sn is a competing phase."], "values": {"unscreened_plasma_energy_of_free_electrons_eV": 5.44, "least_unscreened_plasma_energy_over_polarisations_eV": 5.3, "polarisation_of_plasmon_and_onset": "none, as they are those of the mean ε", "lowest_plasmon_eV": 13.98, "interband_onset_eV": null, "reflectance_percent": {"450 nm": 62, "550 nm": 68, "633 nm": 67, "650 nm": 66}, "permittivity_at_633_nm": {"ε1": -10, "ε2": 32}, "interband_ε2": {"0.5 eV": 88, "0.75 eV": 47, "1 eV": 33, "1.25 eV": 31, "1.5 eV": 34, "2 eV": 31, "3 eV": 13, "5 eV": 8.5}, "plasmonic_quality_−ε1/ε2_at_633_nm": 0.31, "colour_CIELAB": {"L*": 86, "a*": -2, "b*": 4, "C*": 5}, "sunlight_absorbed_by_an_opaque_piece_percent": 32, "daylight_through_a_10_nm_film_percent": 16, "width_of_hyperbolic_range_eV": 0.0, "absorption_of_a_small_sphere_in_water_um2_per_um3": {"400 to 700 nm": 13, "700 to 1350 nm": 4.1}, "mean_interband_ε2_from_800_to_2500_nm": 41}, "structure": {"cell": {"a": 4.312, "b": 4.345, "c": 8.407}, "sites": [["Sc", "2q", 0, 0, 0.2484], ["Zn", "1e", 0, 0.5, 0], ["Zn", "2t", 0.5, 0.5, 0.2296], ["Sn", "1b", 0.5, 0, 0], ["Sn", "1d", 0.5, 0, 0.5], ["Sn", "1g", 0, 0.5, 0.5]], "relaxed_in": "r²SCAN", "starting_structure": "a calculated one from the Alexandria database"}, "ground_state": {"method": "r²SCAN", "program": "dft", "energy_above_hull_meV_per_atom": 68, "magnetic_order": "none"}, "notes_on_the_results": {"notes": ["The free electrons' plasma energy is 5.44 eV (5.3 along a, 5.7 along b and 5.3 along c). With the transitions between bands, the lowest plasmon lies at 13.98 eV, where the mean ε₁ rises through zero and ε₂, with the free electrons' part, is 0.32.", "The mean ε₂ of the transitions between bands is already over 1 at 0.3 eV, the lowest energy that is looked at, so no onset is given. A clear window, in which it stays under 1 just above the plasmon, is looked for only where the plasmon lies under 5 eV.", "At 633 nm, depending on the polarisation, it reflects 68% along a, 69% along b and 64% along c, a contrast of 5 points.", "The absorption of a small sphere of it in water has no strong, clear peak between 0.5 and 5 eV, but rises to 55 μm² per μm³ by 5 eV. The sphere's plasmon needs ε₁ near −3.5 and a small ε₂."]}, "run_times": {"this_property": ["r²SCAN single point with independent-particle optics (8 atoms, 392 k-points, 196-point k-mesh for the optics, 108 bands, k·p interpolation between the k-points): 73 s on 4 vCPUs (AMD EPYC)."]}}